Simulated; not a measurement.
{"formula": "Ca2Ni5Sb3", "space_group": "Cmc2_1", "property": "orbital make-up of the electronic states", "method": {"name": "r²SCAN, with Löwdin's projections of the states", "program": "our DFT code", "known_error": "In our tests on 61 crystals, our DFT code and VASP agreed within 0.05 eV on a centre and 1 point on a share nine times in ten, but another choice of orbitals often changes a share by 10 to 60% of itself, and typically moves a centre by 0.1 eV, or by 0.3 for an early metal's d and 0.7 for a metal's p."}, "notes": ["Our DFT code projects the states on free atoms' orbitals, made orthogonal by Löwdin's method, and our own script averages over energy, so counts and shares are approximate.", "A shell's centre is the mean energy of the middle 80% of its filled states, over all its element's atoms, and its marks are the means around their 10% and 90% points. Its count includes its share of the bonds, so a formally empty shell has one too.", "Energies are from the Fermi level, and states are counted down to −12 eV, or −17 for Sb 5s and Sb 5p. A shell may have gaps between its marks, so its centre is a mean and needn't be a level. Weight in a distant band can pull a mark far out, and the centre too.", "Densities of states are of both spins, and are converged to about 5%, except beside narrow peaks and in dips. Those at the Fermi level are averaged over about 0.1 eV, so beside a steep edge they take in its tail.", "The rest of the states lies in shells that aren't named, such as most elements' outer s, or in no orbital, as between the atoms. Most metals' empty p shells aren't projected on, so their neighbours' counts and shares take in part of that weight.", "The empty d shell of Ca is projected on for the shares, and not for the counts.", "The d shell of Ca is wide enough to take in part of the neighbours' states, so its weight at the Fermi level can be too high.", "These states are calculated without spin–orbit coupling, which would split Sb 5p."], "values": {"filled_shells": {"Ni 3d": {"electrons_per_atom": 9.0, "centre_eV": -1.77, "lower_mark_eV": -3.4, "upper_mark_eV": -0.8}, "Sb 5s": {"electrons_per_atom": 1.6, "centre_eV": -10.37, "lower_mark_eV": -11.5, "upper_mark_eV": -6.6}, "Sb 5p": {"electrons_per_atom": 4.1, "centre_eV": -3.87, "lower_mark_eV": -5.9, "upper_mark_eV": -1.1}}, "states_at_the_fermi_level_per_eV_per_atom": 0.52, "mean_states_per_eV_per_atom_in_ranges_from_the_fermi_level": {"−1.5 to 0 eV": 1.47, "−0.3 to 0 eV": 0.54, "0 to 0.3 eV": 0.61, "0 to 1.5 eV": 0.4}, "shares_at_the_fermi_level_percent": {"Ni 3d": 57, "Sb 5p": 21, "Ca 3d": 11, "Sb 5s": 2, "the rest": 9}, "states_at_the_fermi_level_per_eV_per_atom_of_its_element": {"Ca 3d": 0.29, "Ni 3d": 0.59, "Sb 5s": 0.029, "Sb 5p": 0.36}}, "structure": {"cell": {"a": 4.244, "b": 23.15, "c": 7.29}, "sites": [["Ca", "4a", 0, 0.0207, 0], ["Ca", "4a", 0, 0.3399, 0.4875], ["Ni", "4a", 0, 0.1206, 0.3351], ["Ni", "4a", 0, 0.2114, 0.5511], ["Ni", "4a", 0, 0.233, 0.1885], ["Ni", "4a", 0, 0.3566, 0.0308], ["Ni", "4a", 0, 0.4539, 0.1699], ["Sb", "4a", 0, 0.1091, 0.6948], ["Sb", "4a", 0, 0.2644, 0.8636], ["Sb", "4a", 0, 0.4411, 0.7973]], "relaxed_in": "r²SCAN", "starting_structure": "a calculated one from the Alexandria database"}, "ground_state": {"method": "r²SCAN", "program": "our DFT code", "energy_above_hull_meV_per_atom": 67, "magnetic_order": "none"}, "notes_on_the_results": {"notes": ["Within 1.5 eV of the Fermi level the density of states, per eV and atom and averaged over about 0.1 eV, is highest (2.85) at −1.30 eV. It stays above half of that from −2.68 to −0.88 eV, which reaches beyond those 1.5 eV. Within 1.5 eV of the Fermi level it is lowest (0.23) at +0.90 eV."]}, "run_times": {"this_property": ["Our DFT code, r²SCAN single point with density of states, 2 runs (20 atoms, 405 k-points, 2,304-point k-mesh for the density of states): 11 to 13 min each on 16 vCPUs (Intel Xeon).", "Of these, the runs added for the analysis of the shells (methods run: r²SCAN) used 3.0 vCPU-hours.", "Of these, the runs added for the analysis of the Fermi level (methods run: r²SCAN) used 3.4 vCPU-hours.", "A calculation may also rest on runs that weren't added for it."]}}